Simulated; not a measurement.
{"formula": "CaAuScTe3", "space_group": "P2_1/m", "property": "Mössbauer parameters", "of": {"nucleus": "197Au"}, "method": {"name": "r²SCAN+rVV10", "program": "dft", "known_error": "Those of linear gold(I) were 11 to 38% too small, and those of square-planar gold(III) up to 1.9 mm/s off, most of all where the measured one is near zero."}, "notes": ["Spin–orbit coupling is left out, which can move the gradients at and beside Au and Te. In our tests it moved some heavy elements' by next to nothing, and Bi's in Bi₂Se₃ by over half.", "The remaining notes are on the crystal's structure and ground state.", "The ground state's two gaps alone don't show whether spin–orbit coupling has inverted the bands.", "Without spin–orbit coupling, a narrow gap in r²SCAN+rVV10 of a compound of Sb, Te, Hg or Tl can be too wide as well as too narrow."], "values": {"sites": {"Au": {"isomer_shift_mm_per_s": null, "quadrupole_splitting_mm_per_s": 1.24, "Vzz_1e21_V_per_m2": 11.0, "asymmetry": 0.63, "Vzz_axis": "at 80° to its shortest bond (to Te)"}}}, "structure": {"cell": {"a": 8.106, "b": 4.165, "c": 9.969, "beta": 103.43}, "sites": [["Ca", "2e", 0.2106, 0.25, 0.2807], ["Au", "2e", 0.0911, 0.25, 0.588], ["Sc", "2e", 0.6794, 0.25, 0.1732], ["Te", "2e", 0.0784, 0.25, 0.8592], ["Te", "2e", 0.5818, 0.25, 0.8624], ["Te", "2e", 0.7008, 0.25, 0.4691]], "relaxed_in": "r²SCAN+rVV10", "starting_structure": "a calculated one from the Open Quantum Materials Database"}, "ground_state": {"method": "r²SCAN+rVV10", "program": "dft", "energy_above_hull_meV_per_atom": 40, "magnetic_order": "none"}, "notes_on_the_results": {"notes": ["The parameters are for atoms at rest. Velocities are for the γ ray of 77.3 keV. The splitting has the sign of eQVzz, for the ground level's tabulated quadrupole moment Q of +547 mb (Stone, IAEA, INDC(NDS)-0833, 2021).", "At Au the isomer shift comes out as −0.53 mm/s.", "By Löwdin's projections in the DFT code, Au's d orbitals hold 9.75 electrons, and dxy + dx²−y² − (dxz + dyz)/2 − dz² is −0.01, with z along the axis of Vzz. These counts move charge from anions to cations, so they compare only between sites with like neighbours, and to about 0.03 electron. A positive imbalance makes Vzz more positive, but uneven p orbitals, which aren't counted, often outweigh it.", "The isomer shift is against a source in Pt, from the density at the nucleus by a straight line that is fitted to the measured shifts of 12 sites. It misses those by nearly a fifth of their range, so the shift isn't given as a value."]}, "run_times": {"this_property": ["r²SCAN+rVV10 single point with electric field gradients (12 atoms, 120 k-points): 55 s on 4 vCPUs (Intel Xeon).", "r²SCAN+rVV10 single point (12 atoms, 120 k-points): 18 s on 16 vCPUs (AMD EPYC).", "Together these used 8.5 vCPU-minutes."]}}